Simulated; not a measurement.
{"series": "On NiCl₂(10-14) with one added NiCl₂ unit, one Ni atom takes 1 of an anionic ligand in exchange for the surface's halide", "what_changes": "the ligand", "about": "These values are gathered from the members' own records, and the series may have further members that aren't given here. A pair of members is compared in the methods that have both. The methods disagree on it if two put it in opposite orders, each by more than any stated margin, and it's otherwise too close to tell if one is within that margin. Signs are counted likewise. A percentage is null where the mean size is within the margin. Agreement between methods doesn't show that they're right.", "quantities": [{"quantity": "the energy to take up the last ligand from its acid, in eV", "methods_and_checks": ["A model of a step in thermal atomic layer etching. Materials and reagents are varied systematically, so this pair needn't be a known or workable etch. Each value is the energy of its equation's right side less the left, so a large positive one is a very unfavourable step. What isn't in square brackets is a gas. Each gas is the one written molecule, though some would condense or form dimers, as those of Al and Ga do strongly. Plane-wave PAW DFT, with no zero-point terms. Learned potentials proposed the structures, r²SCAN+rVV10 converged them, and any other method is a single point on those. RPBE has no dispersion term, so can put a state that dispersion binds, as it does a large adsorbed molecule, far too high. This sort missed our check against the temperatures at which chlorosilanes and TiCl₄ begin to etch fluoride powders, which tests only an order. Over 17 cases, the energy of an atom's whole removal from one flat face in r²SCAN+rVV10 put 28 of 38 like pairs (74%) in the measured order, where the mark was 75% and chance gives 50%. Those cases rest on seven slabs, and no other ligand or sort of surface was tested. With two or more ligands on the atom, one search alone can miss a far lower form. "], "members": [{"member": "Br", "note": "[surface] + HBr → [Ni with 1 Br] + HCl. It starts from a rebuilt surface, 0.07 eV below the prepared one in r²SCAN+rVV10, in which the Ni atom has moved 2.9 Å and has 4 Cl as neighbours. RPBE and rev-vdW-DF2 are less sure here.", "r²SCAN+rVV10": -0.18, "HSE06-D3(BJ)": -0.24, "rev-vdW-DF2": -0.23, "RPBE": -0.14, "ωB97M-V": -0.18}, {"member": "CH₃", "note": "[surface] + CH₄ → [Ni with 1 CH₃] + HCl. It starts from a rebuilt surface, 0.07 eV below the prepared one in r²SCAN+rVV10, in which the Ni atom has moved 2.9 Å and has 4 Cl as neighbours. In r²SCAN+rVV10 another spin of the surface lies within 0.3 eV, which the other methods didn't calculate and may prefer. With 1 CH₃, the Ni atom has moved 2.6 Å from its place in the rebuilt surface. The Ni ion's spin changes, on which methods differ much. HSE06-D3(BJ), RPBE and rev-vdW-DF2 are less sure here.", "r²SCAN+rVV10": 1.82, "HSE06-D3(BJ)": 2.27, "rev-vdW-DF2": 0.89, "RPBE": 0.98}, {"member": "C₂H₅", "note": "[surface] + C₂H₆ → [Ni with 1 C₂H₅] + HCl. It starts from a rebuilt surface, 0.07 eV below the prepared one in r²SCAN+rVV10, in which the Ni atom has moved 2.9 Å and has 4 Cl as neighbours. With 1 C₂H₅, the Ni atom has moved 3.2 Å from its place in the rebuilt surface. The Ni ion's spin changes, on which methods differ much. RPBE and rev-vdW-DF2 are less sure here.", "r²SCAN+rVV10": 1.29, "HSE06-D3(BJ)": 1.71, "rev-vdW-DF2": 0.41, "ωB97M-V": 1.72}, {"member": "H", "note": "[surface] + H₂ → [Ni with 1 H] + HCl. It starts from a rebuilt surface, 0.07 eV below the prepared one in r²SCAN+rVV10, in which the Ni atom has moved 2.9 Å and has 4 Cl as neighbours. In r²SCAN+rVV10 another spin of the surface lies within 0.3 eV, which the other methods didn't calculate and may prefer. With 1 H, the Ni atom has moved 2.5 Å from its place in the rebuilt surface. The Ni ion's spin changes, on which methods differ much. HSE06-D3(BJ), RPBE and rev-vdW-DF2 are less sure here.", "r²SCAN+rVV10": 1.45, "HSE06-D3(BJ)": 1.44, "rev-vdW-DF2": 0.33, "RPBE": 0.07}, {"member": "I", "note": "[surface] + HI → [Ni with 1 I] + HCl. It starts from a rebuilt surface, 0.07 eV below the prepared one in r²SCAN+rVV10, in which the Ni atom has moved 2.9 Å and has 4 Cl as neighbours. With 1 I, the Ni atom has moved 2.9 Å from its place in the rebuilt surface. HSE06-D3(BJ), RPBE and rev-vdW-DF2 are less sure here.", "r²SCAN+rVV10": -0.25, "HSE06-D3(BJ)": -0.39, "rev-vdW-DF2": -0.41, "ωB97M-V": -0.25}, {"member": "Me₂amd", "note": "[surface] + H(Me₂amd) → [Ni with 1 Me₂amd] + HCl. It starts from a rebuilt surface, 0.07 eV below the prepared one in r²SCAN+rVV10, in which the Ni atom has moved 2.9 Å and has 4 Cl as neighbours. Me₂amd is N,N'-dimethylacetamidinate. RPBE and rev-vdW-DF2 are less sure here.", "r²SCAN+rVV10": -0.71, "HSE06-D3(BJ)": -0.63, "rev-vdW-DF2": -0.78, "RPBE": 0.03, "ωB97M-V": -0.75}, {"member": "NMe₂", "note": "[surface] + HNMe₂ → [Ni with 1 NMe₂] + HCl. It starts from a rebuilt surface, 0.07 eV below the prepared one in r²SCAN+rVV10, in which the Ni atom has moved 2.9 Å and has 4 Cl as neighbours. With 1 NMe₂, the Ni atom has moved 3.4 Å from its place in the rebuilt surface. NMe₂ is dimethylamide. RPBE and rev-vdW-DF2 are less sure here.", "r²SCAN+rVV10": 0.29, "HSE06-D3(BJ)": 0.43, "rev-vdW-DF2": 0.1}, {"member": "OCH₃", "note": "[surface] + CH₃OH → [Ni with 1 OCH₃] + HCl. It starts from a rebuilt surface, 0.07 eV below the prepared one in r²SCAN+rVV10, in which the Ni atom has moved 2.9 Å and has 4 Cl as neighbours. RPBE and rev-vdW-DF2 are less sure here.", "r²SCAN+rVV10": 0.27, "rev-vdW-DF2": 0.19}, {"member": "acac", "note": "[surface] + Hacac → [Ni with 1 acac] + HCl. It starts from a rebuilt surface, 0.07 eV below the prepared one in r²SCAN+rVV10, in which the Ni atom has moved 2.9 Å and has 4 Cl as neighbours. With 1 acac, the Ni atom has moved 3.9 Å from its place in the rebuilt surface. acac is acetylacetonate. HSE06-D3(BJ), RPBE and rev-vdW-DF2 are less sure here.", "r²SCAN+rVV10": -0.73, "HSE06-D3(BJ)": -0.68, "rev-vdW-DF2": -0.59, "ωB97M-V": -0.81}, {"member": "hfac", "note": "[surface] + Hhfac → [Ni with 1 hfac] + HCl. It starts from a rebuilt surface, 0.07 eV below the prepared one in r²SCAN+rVV10, in which the Ni atom has moved 2.9 Å and has 4 Cl as neighbours. hfac is hexafluoroacetylacetonate. HSE06-D3(BJ), RPBE and rev-vdW-DF2 are less sure here.", "r²SCAN+rVV10": -0.68, "HSE06-D3(BJ)": -0.53, "rev-vdW-DF2": -0.49, "RPBE": 0.3}]}, {"quantity": "the energy for the atom to leave with its ligands, in eV", "methods_and_checks": ["A model of a step in thermal atomic layer etching. Materials and reagents are varied systematically, so this pair needn't be a known or workable etch. Each value is the energy of its equation's right side less the left, so a large positive one is a very unfavourable step. What isn't in square brackets is a gas. Each gas is the one written molecule, though some would condense or form dimers, as those of Al and Ga do strongly. Plane-wave PAW DFT, with no zero-point terms. Learned potentials proposed the structures, r²SCAN+rVV10 converged them, and any other method is a single point on those. RPBE has no dispersion term, so can put a state that dispersion binds, as it does a large adsorbed molecule, far too high. This sort missed our check against the temperatures at which chlorosilanes and TiCl₄ begin to etch fluoride powders, which tests only an order. Over 17 cases, the energy of an atom's whole removal from one flat face in r²SCAN+rVV10 put 28 of 38 like pairs (74%) in the measured order, where the mark was 75% and chance gives 50%. Those cases rest on seven slabs, and no other ligand or sort of surface was tested. With two or more ligands on the atom, one search alone can miss a far lower form. "], "members": [{"member": "Br", "note": "[Ni with 1 Br] → [vacancy] + NiClBr. It starts from a rebuilt surface, 0.07 eV below the prepared one in r²SCAN+rVV10, in which the Ni atom has moved 2.9 Å and has 4 Cl as neighbours. RPBE and rev-vdW-DF2 are less sure here.", "r²SCAN+rVV10": 1.57, "HSE06-D3(BJ)": 1.52, "rev-vdW-DF2": 1.1, "ωB97M-V": 1.53}, {"member": "CH₃", "note": "[Ni with 1 CH₃] → [vacancy] + NiCl(CH₃). It starts from a rebuilt surface, 0.07 eV below the prepared one in r²SCAN+rVV10, in which the Ni atom has moved 2.9 Å and has 4 Cl as neighbours. In r²SCAN+rVV10 another spin of the surface lies within 0.3 eV, which the other methods didn't calculate and may prefer. With 1 CH₃, the Ni atom has moved 2.6 Å from its place in the rebuilt surface. The Ni ion's spin changes, on which methods differ much. HSE06-D3(BJ) and rev-vdW-DF2 are less sure here.", "r²SCAN+rVV10": 1.58, "HSE06-D3(BJ)": 0.97, "rev-vdW-DF2": 1.99, "RPBE": 0.96}, {"member": "C₂H₅", "note": "[Ni with 1 C₂H₅] → [vacancy] + NiCl(C₂H₅). It starts from a rebuilt surface, 0.07 eV below the prepared one in r²SCAN+rVV10, in which the Ni atom has moved 2.9 Å and has 4 Cl as neighbours. With 1 C₂H₅, the Ni atom has moved 3.2 Å from its place in the rebuilt surface. In r²SCAN+rVV10 another spin of NiCl(C₂H₅) lies within 0.3 eV, which the other methods didn't calculate and may prefer. rev-vdW-DF2 is less sure here.", "r²SCAN+rVV10": 1.88, "HSE06-D3(BJ)": 1.63, "rev-vdW-DF2": 1.69, "RPBE": 0.75, "ωB97M-V": 1.65}, {"member": "H", "note": "[Ni with 1 H] → [vacancy] + NiHCl. It starts from a rebuilt surface, 0.07 eV below the prepared one in r²SCAN+rVV10, in which the Ni atom has moved 2.9 Å and has 4 Cl as neighbours. In r²SCAN+rVV10 another spin of the surface lies within 0.3 eV, which the other methods didn't calculate and may prefer. With 1 H, the Ni atom has moved 2.5 Å from its place in the rebuilt surface. The Ni ion's spin changes, on which methods differ much. HSE06-D3(BJ) and rev-vdW-DF2 are less sure here.", "r²SCAN+rVV10": 1.66, "HSE06-D3(BJ)": 1.44, "rev-vdW-DF2": 2.33, "RPBE": 1.56}, {"member": "I", "note": "[Ni with 1 I] → [vacancy] + NiClI. It starts from a rebuilt surface, 0.07 eV below the prepared one in r²SCAN+rVV10, in which the Ni atom has moved 2.9 Å and has 4 Cl as neighbours. With 1 I, the Ni atom has moved 2.9 Å from its place in the rebuilt surface. HSE06-D3(BJ), RPBE and rev-vdW-DF2 are less sure here.", "r²SCAN+rVV10": 1.54, "HSE06-D3(BJ)": 1.6, "rev-vdW-DF2": 1.17, "RPBE": 0.27, "ωB97M-V": 1.56}, {"member": "Me₂amd", "note": "[Ni with 1 Me₂amd] → [vacancy] + NiCl(Me₂amd). It starts from a rebuilt surface, 0.07 eV below the prepared one in r²SCAN+rVV10, in which the Ni atom has moved 2.9 Å and has 4 Cl as neighbours. rev-vdW-DF2 is less sure here.", "r²SCAN+rVV10": 2.31, "HSE06-D3(BJ)": 2.18, "rev-vdW-DF2": 1.9, "RPBE": 0.34, "ωB97M-V": 2.36}, {"member": "NMe₂", "note": "[Ni with 1 NMe₂] → [vacancy] + NiCl(NMe₂). It starts from a rebuilt surface, 0.07 eV below the prepared one in r²SCAN+rVV10, in which the Ni atom has moved 2.9 Å and has 4 Cl as neighbours. With 1 NMe₂, the Ni atom has moved 3.4 Å from its place in the rebuilt surface. RPBE and rev-vdW-DF2 are less sure here.", "r²SCAN+rVV10": 1.92, "HSE06-D3(BJ)": 1.79, "rev-vdW-DF2": 1.48, "RPBE": 0.2}, {"member": "OCH₃", "note": "[Ni with 1 OCH₃] → [vacancy] + NiCl(OCH₃). It starts from a rebuilt surface, 0.07 eV below the prepared one in r²SCAN+rVV10, in which the Ni atom has moved 2.9 Å and has 4 Cl as neighbours. RPBE and rev-vdW-DF2 are less sure here.", "r²SCAN+rVV10": 1.89, "HSE06-D3(BJ)": 1.78, "rev-vdW-DF2": 1.26, "RPBE": 0.2}, {"member": "acac", "note": "[Ni with 1 acac] → [vacancy] + NiCl(acac). It starts from a rebuilt surface, 0.07 eV below the prepared one in r²SCAN+rVV10, in which the Ni atom has moved 2.9 Å and has 4 Cl as neighbours. With 1 acac, the Ni atom has moved 3.9 Å from its place in the rebuilt surface. HSE06-D3(BJ) and rev-vdW-DF2 are less sure here.", "r²SCAN+rVV10": 1.95, "HSE06-D3(BJ)": 1.85, "rev-vdW-DF2": 1.48, "RPBE": 0.28, "ωB97M-V": 1.96}, {"member": "hfac", "note": "[Ni with 1 hfac] → [vacancy] + NiCl(hfac). It starts from a rebuilt surface, 0.07 eV below the prepared one in r²SCAN+rVV10, in which the Ni atom has moved 2.9 Å and has 4 Cl as neighbours. HSE06-D3(BJ) and rev-vdW-DF2 are less sure here.", "r²SCAN+rVV10": 1.93, "HSE06-D3(BJ)": 1.75, "rev-vdW-DF2": 1.41, "RPBE": -0.14, "ωB97M-V": 1.96}]}, {"quantity": "the energy of the whole removal from this site, in eV", "methods_and_checks": ["A model of a step in thermal atomic layer etching. Materials and reagents are varied systematically, so this pair needn't be a known or workable etch. Each value is the energy of its equation's right side less the left, so a large positive one is a very unfavourable step. What isn't in square brackets is a gas. Each gas is the one written molecule, though some would condense or form dimers, as those of Al and Ga do strongly. Plane-wave PAW DFT, with no zero-point terms. Learned potentials proposed the structures, r²SCAN+rVV10 converged them, and any other method is a single point on those. RPBE has no dispersion term, so can put a state that dispersion binds, as it does a large adsorbed molecule, far too high. This sort missed our check against the temperatures at which chlorosilanes and TiCl₄ begin to etch fluoride powders, which tests only an order. Over 17 cases, the energy of an atom's whole removal from one flat face in r²SCAN+rVV10 put 28 of 38 like pairs (74%) in the measured order, where the mark was 75% and chance gives 50%. Those cases rest on seven slabs, and no other ligand or sort of surface was tested. With two or more ligands on the atom, one search alone can miss a far lower form. "], "members": [{"member": "Br", "note": "[surface] + HBr → [vacancy] + NiClBr + HCl. It starts from a rebuilt surface, 0.07 eV below the prepared one in r²SCAN+rVV10, in which the Ni atom has moved 2.9 Å and has 4 Cl as neighbours. RPBE and rev-vdW-DF2 are less sure here.", "r²SCAN+rVV10": 1.38, "HSE06-D3(BJ)": 1.29, "rev-vdW-DF2": 0.87, "RPBE": -0.04, "ωB97M-V": 1.36}, {"member": "CH₃", "note": "[surface] + CH₄ → [vacancy] + NiCl(CH₃) + HCl. It starts from a rebuilt surface, 0.07 eV below the prepared one in r²SCAN+rVV10, in which the Ni atom has moved 2.9 Å and has 4 Cl as neighbours. RPBE and rev-vdW-DF2 are less sure here.", "r²SCAN+rVV10": 3.41, "HSE06-D3(BJ)": 3.24, "rev-vdW-DF2": 2.87, "RPBE": 1.93, "ωB97M-V": 3.28}, {"member": "C₂H₅", "note": "[surface] + C₂H₆ → [vacancy] + NiCl(C₂H₅) + HCl. It starts from a rebuilt surface, 0.07 eV below the prepared one in r²SCAN+rVV10, in which the Ni atom has moved 2.9 Å and has 4 Cl as neighbours. In r²SCAN+rVV10 another spin of NiCl(C₂H₅) lies within 0.3 eV, which the other methods didn't calculate and may prefer. The Ni ion's spin changes, on which methods differ much. RPBE and rev-vdW-DF2 are less sure here.", "r²SCAN+rVV10": 3.16, "HSE06-D3(BJ)": 3.34, "rev-vdW-DF2": 2.1, "RPBE": 1.49, "ωB97M-V": 3.38}, {"member": "H", "note": "[surface] + H₂ → [vacancy] + NiHCl + HCl. It starts from a rebuilt surface, 0.07 eV below the prepared one in r²SCAN+rVV10, in which the Ni atom has moved 2.9 Å and has 4 Cl as neighbours. RPBE and rev-vdW-DF2 are less sure here.", "r²SCAN+rVV10": 3.11, "HSE06-D3(BJ)": 2.88, "rev-vdW-DF2": 2.66, "RPBE": 1.63, "ωB97M-V": 2.9}, {"member": "I", "note": "[surface] + HI → [vacancy] + NiClI + HCl. It starts from a rebuilt surface, 0.07 eV below the prepared one in r²SCAN+rVV10, in which the Ni atom has moved 2.9 Å and has 4 Cl as neighbours. RPBE and rev-vdW-DF2 are less sure here.", "r²SCAN+rVV10": 1.3, "HSE06-D3(BJ)": 1.21, "rev-vdW-DF2": 0.76, "ωB97M-V": 1.32}, {"member": "Me₂amd", "note": "[surface] + H(Me₂amd) → [vacancy] + NiCl(Me₂amd) + HCl. It starts from a rebuilt surface, 0.07 eV below the prepared one in r²SCAN+rVV10, in which the Ni atom has moved 2.9 Å and has 4 Cl as neighbours. RPBE and rev-vdW-DF2 are less sure here.", "r²SCAN+rVV10": 1.6, "HSE06-D3(BJ)": 1.54, "rev-vdW-DF2": 1.12, "ωB97M-V": 1.61}, {"member": "NMe₂", "note": "[surface] + HNMe₂ → [vacancy] + NiCl(NMe₂) + HCl. It starts from a rebuilt surface, 0.07 eV below the prepared one in r²SCAN+rVV10, in which the Ni atom has moved 2.9 Å and has 4 Cl as neighbours. RPBE and rev-vdW-DF2 are less sure here.", "r²SCAN+rVV10": 2.21, "HSE06-D3(BJ)": 2.22, "rev-vdW-DF2": 1.58, "ωB97M-V": 2.34}, {"member": "OCH₃", "note": "[surface] + CH₃OH → [vacancy] + NiCl(OCH₃) + HCl. It starts from a rebuilt surface, 0.07 eV below the prepared one in r²SCAN+rVV10, in which the Ni atom has moved 2.9 Å and has 4 Cl as neighbours. RPBE and rev-vdW-DF2 are less sure here.", "r²SCAN+rVV10": 2.16, "HSE06-D3(BJ)": 2.15, "rev-vdW-DF2": 1.46, "ωB97M-V": 2.22}, {"member": "acac", "note": "[surface] + Hacac → [vacancy] + NiCl(acac) + HCl. It starts from a rebuilt surface, 0.07 eV below the prepared one in r²SCAN+rVV10, in which the Ni atom has moved 2.9 Å and has 4 Cl as neighbours. RPBE and rev-vdW-DF2 are less sure here.", "r²SCAN+rVV10": 1.22, "HSE06-D3(BJ)": 1.17, "rev-vdW-DF2": 0.89, "ωB97M-V": 1.15}, {"member": "hfac", "note": "[surface] + Hhfac → [vacancy] + NiCl(hfac) + HCl. It starts from a rebuilt surface, 0.07 eV below the prepared one in r²SCAN+rVV10, in which the Ni atom has moved 2.9 Å and has 4 Cl as neighbours. RPBE and rev-vdW-DF2 are less sure here.", "r²SCAN+rVV10": 1.25, "HSE06-D3(BJ)": 1.21, "rev-vdW-DF2": 0.92, "ωB97M-V": 1.22}]}, {"quantity": "the energy of the whole removal from the bulk crystal, in eV", "methods_and_checks": ["A model of a step in thermal atomic layer etching. Materials and reagents are varied systematically, so this pair needn't be a known or workable etch. Each value is the energy of its equation's right side less the left, so a large positive one is a very unfavourable step. What isn't in square brackets is a gas. Each gas is the one written molecule, though some would condense or form dimers, as those of Al and Ga do strongly. Plane-wave PAW DFT, with no zero-point terms. Learned potentials proposed the structures, r²SCAN+rVV10 converged them, and any other method is a single point on those. RPBE has no dispersion term, so can put a state that dispersion binds, as it does a large adsorbed molecule, far too high. This sort missed our check against the temperatures at which chlorosilanes and TiCl₄ begin to etch fluoride powders, which tests only an order. Over 17 cases, the energy of an atom's whole removal from one flat face in r²SCAN+rVV10 put 28 of 38 like pairs (74%) in the measured order, where the mark was 75% and chance gives 50%. Those cases rest on seven slabs, and no other ligand or sort of surface was tested. With two or more ligands on the atom, one search alone can miss a far lower form. "], "members": [{"member": "Br", "note": "[Ni's share of the crystal] + HBr → NiClBr + HCl.", "r²SCAN+rVV10": 2.46, "HSE06-D3(BJ)": 2.41, "rev-vdW-DF2": 1.87, "RPBE": 0.72, "ωB97M-V": 2.48}, {"member": "CH₃", "note": "[Ni's share of the crystal] + CH₄ → NiCl(CH₃) + HCl.", "r²SCAN+rVV10": 4.48, "HSE06-D3(BJ)": 4.36, "rev-vdW-DF2": 3.87, "RPBE": 2.69, "ωB97M-V": 4.4}, {"member": "C₂H₅", "note": "[Ni's share of the crystal] + C₂H₆ → NiCl(C₂H₅) + HCl. In r²SCAN+rVV10 another spin of NiCl(C₂H₅) lies within 0.3 eV, which the other methods didn't calculate and may prefer. The Ni ion's spin changes, on which methods differ much.", "r²SCAN+rVV10": 4.23, "HSE06-D3(BJ)": 4.46, "rev-vdW-DF2": 3.1, "RPBE": 2.25, "ωB97M-V": 4.5}, {"member": "H", "note": "[Ni's share of the crystal] + H₂ → NiHCl + HCl.", "r²SCAN+rVV10": 4.18, "HSE06-D3(BJ)": 4.0, "rev-vdW-DF2": 3.66, "RPBE": 2.39, "ωB97M-V": 4.03}, {"member": "I", "note": "[Ni's share of the crystal] + HI → NiClI + HCl.", "r²SCAN+rVV10": 2.37, "HSE06-D3(BJ)": 2.33, "rev-vdW-DF2": 1.76, "RPBE": 0.61, "ωB97M-V": 2.44}, {"member": "Me₂amd", "note": "[Ni's share of the crystal] + H(Me₂amd) → NiCl(Me₂amd) + HCl.", "r²SCAN+rVV10": 2.67, "HSE06-D3(BJ)": 2.66, "rev-vdW-DF2": 2.12, "RPBE": 1.12, "ωB97M-V": 2.74}, {"member": "NMe₂", "note": "[Ni's share of the crystal] + HNMe₂ → NiCl(NMe₂) + HCl.", "r²SCAN+rVV10": 3.28, "HSE06-D3(BJ)": 3.34, "rev-vdW-DF2": 2.58, "RPBE": 1.52, "ωB97M-V": 3.47}, {"member": "OCH₃", "note": "[Ni's share of the crystal] + CH₃OH → NiCl(OCH₃) + HCl.", "r²SCAN+rVV10": 3.23, "HSE06-D3(BJ)": 3.26, "rev-vdW-DF2": 2.46, "RPBE": 1.4, "ωB97M-V": 3.35}, {"member": "acac", "note": "[Ni's share of the crystal] + Hacac → NiCl(acac) + HCl.", "r²SCAN+rVV10": 2.29, "HSE06-D3(BJ)": 2.29, "rev-vdW-DF2": 1.89, "RPBE": 0.88, "ωB97M-V": 2.28}, {"member": "hfac", "note": "[Ni's share of the crystal] + Hhfac → NiCl(hfac) + HCl.", "r²SCAN+rVV10": 2.32, "HSE06-D3(BJ)": 2.33, "rev-vdW-DF2": 1.92, "RPBE": 0.92, "ωB97M-V": 2.34}], "agreement": {"margin": 0.03, "all methods but RPBE": {"on_each_member's_sign": {"agree": 10, "disagree": 0}, "on_each_pair's_order": {"agree": 38, "disagree": 5, "too_close_to_tell": 2}}, "all methods": {"on_each_member's_sign": {"agree": 10, "disagree": 0}, "on_each_pair's_order": {"agree": 38, "disagree": 6, "too_close_to_tell": 1}}, "HSE06-D3(BJ) against r²SCAN+rVV10": {"on_each_member's_sign": {"agree": 10, "disagree": 0}, "on_each_pair's_order": {"agree": 42, "disagree": 1, "too_close_to_tell": 2}, "mean_difference": -0.007, "mean_absolute_difference_as_percent_of_the_mean_size": 2.3, "mean_absolute_difference_in_changes_between_members_as_percent_of_their_mean_size": 12.2}, "rev-vdW-DF2 against r²SCAN+rVV10": {"on_each_member's_sign": {"agree": 10, "disagree": 0}, "on_each_pair's_order": {"agree": 39, "disagree": 4, "too_close_to_tell": 2}, "mean_difference": -0.628, "mean_absolute_difference_as_percent_of_the_mean_size": 19.9, "mean_absolute_difference_in_changes_between_members_as_percent_of_their_mean_size": 22.7}, "ωB97M-V against r²SCAN+rVV10": {"on_each_member's_sign": {"agree": 10, "disagree": 0}, "on_each_pair's_order": {"agree": 43, "disagree": 1, "too_close_to_tell": 1}, "mean_difference": 0.052, "mean_absolute_difference_as_percent_of_the_mean_size": 3.2, "mean_absolute_difference_in_changes_between_members_as_percent_of_their_mean_size": 14.4}, "RPBE against r²SCAN+rVV10": {"on_each_member's_sign": {"agree": 10, "disagree": 0}, "on_each_pair's_order": {"agree": 39, "disagree": 5, "too_close_to_tell": 1}, "mean_difference": -1.7, "mean_absolute_difference_as_percent_of_the_mean_size": 54.0, "mean_absolute_difference_in_changes_between_members_as_percent_of_their_mean_size": 21.1}}}]}